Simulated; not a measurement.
{"formula": "BaCuScTe3", "space_group": "Cmcm", "property": "band gap", "method": {"name": "HSE06, without phonons or spin–orbit coupling, but for the values that name the coupling", "program": "dft", "known_error": "In our tests on 80 compounds of Cu or Ag, HSE06 missed the measured gap by 0.35 eV on average, and was usually too narrow."}, "notes": ["The change that spin–orbit coupling makes to the gap is from HSE06 made self-consistent with it.", "Coordinates of k are in the reciprocal axes of the conventional cell."], "values": {"band_gap_eV": 0.85, "gap_type": "indirect", "valence_top_at": "Γ", "conduction_bottom_at": "zone-boundary point k = (0, 1, 0)", "least_direct_gap_eV": 1.26, "least_direct_gap_at": "zone-boundary point k = (0, 1, 0)", "band_gap_with_spin_orbit_eV": 0.6, "least_direct_gap_with_spin_orbit_eV": 1.01}, "structure": {"cell": {"a": 4.317, "b": 14.662, "c": 10.981}, "sites": [["Ba", "4c", 0, 0.2485, 0.25], ["Cu", "4c", 0, 0.5344, 0.25], ["Sc", "4a", 0, 0, 0], ["Te", "4c", 0, 0.9328, 0.25], ["Te", "8f", 0, 0.3672, 0.5523]], "relaxed_in": "r²SCAN+rVV10", "starting_structure": "a calculated one, made by putting other elements into a structure from the Materials Project or the Crystallography Open Database and relaxing it with the learned potential PET-OMat"}, "ground_state": {"method": "r²SCAN+rVV10", "program": "dft", "energy_above_hull_meV_per_atom": 0, "band_gap_eV": 0.42, "band_gap_with_spin_orbit_eV": 0.22, "magnetic_order": "none"}, "run_times": {"this_property": ["HSE06 single point with band energies (12 atoms, 60 k-points, bands at 2 k-points): 41 s on 16 vCPUs (AMD EPYC).", "HSE06 single point, 2 runs (12 atoms): 9 s (12 k-points) and 27 s (60 k-points) on 16 vCPUs (AMD EPYC).", "HSE06+SOC single point (12 atoms, 12 k-points): 47 s on 16 vCPUs (AMD EPYC).", "Together these used 33 vCPU-minutes."]}}